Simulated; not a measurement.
{"formula": "Li2MnSnS4", "space_group": "Pc", "property": "band gap and magnetic moments under pressure", "method": {"name": "r²SCAN, from cells of slightly less and more volume with the shape and atoms relaxed, at 0 K", "program": "dft", "known_error": "In our tests of r²SCAN on nine mostly stiff crystals without moments, the gap's dE/d ln V was on average 1.0 eV from the measured one and its dE/dP 7 meV per GPa, though a soft crystal's error per GPa can be many times that, and those tests say nothing of a magnet's slopes."}, "notes": ["The slopes leave out spin–orbit coupling, which can change them.", "The remaining notes are on the crystal's structure and ground state.", "r²SCAN can choose the wrong magnetic order, or give one to a crystal that really has none."], "caution": "Some of these results are doubtful; see the notes after them.", "structure": {"cell": {"a": 6.451, "b": 6.847, "c": 10.274, "beta": 128.74}, "sites": [["Li", "2a", 0, 0.1607, 0], ["Li", "2a", 0.2514, 0.332, 0.7531], ["Mn", "2a", 0.7458, 0.3294, 0.2491], ["Sn", "2a", 0.4971, 0.1702, 0.5012], ["S", "2a", 0.1221, 0.1771, 0.4997], ["S", "2a", 0.3752, 0.3303, 0.2537], ["S", "2a", 0.6216, 0.1611, 1.0027], ["S", "2a", 0.8648, 0.3363, 0.7467]], "relaxed_in": "r²SCAN", "starting_structure": "a calculated one from the Materials Project"}, "values": {"gap_slope_with_pressure_meV_per_GPa": null, "gap_slope_with_log_volume_eV": null, "least_direct_gap_slope_with_log_volume_eV": -0.39, "log_moment_slope_with_log_volume": 0.04, "hydrostatic_bulk_modulus_GPa": 38.9}, "ground_state": {"method": "r²SCAN", "program": "dft", "energy_above_hull_meV_per_atom": 0, "band_gap_eV": 2.3, "band_gap_with_spin_orbit_eV": 2.3, "magnetic_order": "antiferromagnetic"}, "notes_on_the_results": {"notes": ["With 2% less and more volume (steps of 0.02 in ln V), and the shape and atoms relaxed, in the same magnetic order, the pressure changes by +0.81 and −0.74 GPa, which is a bulk modulus of 38.9 GPa. Each 1% of volume changes a by 0.31%, b by 0.29% and c by 0.38%, and the angles too.", "The r²SCAN gap changes by −22 meV when squeezed and by +13 meV when stretched. Those make no single slope, as the bottom of the conduction bands moves to another k-point when stretched. The squeezed side alone gives a dE/d ln V of 1.12 eV and the stretched side 0.64, and neither counts as a result.", "The least direct gap changes by +7 meV when squeezed and by −8 meV when stretched, so its dE/d ln V is −0.39 eV and its dE/dP is 10.1 meV per GPa.", "The integral of the spin density's size, which is 0.62 μB per atom, changes by −0.07% when squeezed and by +0.07% when stretched, so d ln m/d ln V is 0.04.", "A slope of under 1 eV in the volume is within the method's error, so even its sign is unsure.", "The remaining notes are on the crystal's structure and ground state.", "Without a U, the gap in r²SCAN of a compound with moments on an open d shell can be several times too narrow."]}, "run_times": {"this_property": ["r²SCAN relaxation in a fixed cell, 7 runs (32 atoms, 60 k-points, spin-polarised): from 70 s (3 steps) to 1.8 min (4 steps) on 16 vCPUs (AMD EPYC), summing to 10 min.", "r²SCAN single point with band energies, 3 runs (32 atoms, 60 k-points, bands at 44 k-points, spin-polarised): 71 to 98 s each on 16 vCPUs (AMD EPYC), summing to 4.3 min.", "Together these used 3.8 vCPU-hours."]}}